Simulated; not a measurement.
{"formula": "YNi2B", "space_group": "P6_222", "property": "Bader charges", "method": {"name": "r²SCAN, with Bader's analysis of the density", "program": "our DFT code", "known_error": "In our tests on over 100 crystals, our DFT code's and VASP's mean charges of an element differed by 0.01 e in the median, and by about 0.3 e at most, in perchlorates, where our DFT code's match a calculation with all the electrons."}, "notes": ["A Bader charge is not an oxidation state: in a salt it's usually smaller, and in an alloy it also counts how the atoms share the space.", "Our own script averages the atoms' charges, and gives any maximum of the density on a bond between two like atoms of a non-metal or metalloid to those atoms.", "Electrons between the atoms, as in an electride, count as an atom's unless the density has a maximum there."], "structure": {"cell": {"a": 5.081, "c": 7.185}, "sites": [["Y", "3c", 0.5, 0, 0], ["Ni", "6i", 0.1429, 0.2858, 0], ["B", "3d", 0.5, 0, 0.5]], "relaxed_in": "r²SCAN", "starting_structure": "a calculated one from the Alexandria database"}, "values": {"mean_charges_e": {"Y": 1.69, "Ni": -0.54, "B": -0.6}, "mean_basin_volumes_Å3": {"Y": 13.9, "Ni": 14.7, "B": 10.3}}, "ground_state": {"method": "r²SCAN", "program": "our DFT code", "energy_above_hull_meV_per_atom": 13, "magnetic_order": "none"}, "run_times": {"this_property": ["Our DFT code, r²SCAN single point with Bader charges (12 atoms, 700 k-points): 45 s on 4 vCPUs (AMD EPYC)."]}}